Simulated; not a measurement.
{"formula": "Ca3AlP3", "space_group": "Cmce", "property": "lattice thermal conductivity", "of": {"temperature_K": 600}, "method": {"name": "the phonons' Boltzmann equation with three-phonon, four-phonon and isotope scattering, and wave-like tunnelling between branches, on forces from r²SCAN", "program": "The DFT code, phono3py 4.13 and FourPhonon 1.3, with our own scripts for the force constants", "known_error": "In our test of r²SCAN near 300 K on 7 crystals with such strongly damped phonons, it was typically a factor of 1.4 from the measured value, and mostly too low."}, "notes": ["The crystal is taken as perfectly ordered, and any mixing of its elements on one kind of site, as in a solid solution, would usually lower the conductivity, and greatly if their masses differ widely.", "The conductivity is a mean over directions, for the perfect lattice as it is at 0 K, whether or not that survives to this temperature.", "The force constants were fitted to the forces in 50 randomly displaced supercells, with Born charges found by perturbation theory with r²SCAN.", "The strongest bonds set the cubic forces' share, which says little of a loosely held atom.", "The carriers' medians are weighted by the heat that each mode carries, and that of the free path needn't be the product of the other two. These medians follow whichever modes still carry the heat, so more scattering can raise them.", "Branches are counted from the lowest at each wavevector.", "The phonons' mesh has 210 wavevectors, and a listed mode's share of the heat is that of all its equivalent wavevectors together. The modes nearest Γ also stand for the longer waves that the mesh misses, so their shares, and those of the lowest frequencies, depend on the mesh.", "Tunnelling between branches is in the conductivity, and is left out of the shares of the heat and of the medians.", "An element's sites are numbered in the order in which the structure lists them.", "Wavevectors q are in the reciprocal axes of the conventional cell.", "The remaining notes are on the crystal's structure and ground state.", "The gap in r²SCAN is typically 20 to 30% too narrow, by our tests."], "caution": "Some of these results are doubtful; see the notes after them.", "values": {"conductivity_W_per_m_K": 1.6, "conductivity_by_axis_W_per_m_K": {"a": 1.6, "b": 1.5, "c": 1.8}, "isotopically_pure_conductivity_W_per_m_K": 1.6, "conductivity_in_100_nm_grains_W_per_m_K": 1.3, "conductivity_by_axis_within_one_100_nm_grain_W_per_m_K": {"a": 1.3, "b": 1.3, "c": 1.4}, "frequency_below_which_heat_is_carried_in_100_nm_grains_cm-1": {"50%": 60, "90%": 168}, "percent_of_heat_by_the_lowest_three_branches_in_100_nm_grains": 61, "lattice_thermal_diffusivity_mm2_per_s": 0.95, "isochoric_heat_capacity_MJ_per_m3_K": 1.72, "heat_carriers": {"median_free_path_nm": 17, "median_speed_km_per_s": 3.5, "median_lifetime_ps": 4.6, "percent_of_heat_capacity_that_carries_half_the_heat": 0.38}, "frequency_below_which_heat_is_carried_cm-1": {"50%": 52, "90%": 152}, "percent_of_heat_by_frequency_cm-1": {"0 to 40": 38, "40 to 60": 21, "60 to 80": 15, "80 to 100": 8, "100 to 120": 3, "120 to 140": 3, "140 to 160": 3, "160 to 180": 2, "180 to 200": 1, "over 200": 5}, "percent_of_heat_by_branch": {"1": 20, "2": 31, "3": 18, "4": 4, "5": 5, "6": 2, "7 to 84": 20}, "modes_that_carry_the_most_heat": [{"branch": 2, "at": "q = (0, 0, 1/5)", "equivalent_wavevectors": 2, "frequency_cm-1": 22, "speed_km_per_s": 3.8, "lifetime_ps": 54, "percent_of_heat": 6.2}, {"branch": 2, "at": "q = (0, 1/7, 0)", "equivalent_wavevectors": 2, "frequency_cm-1": 29, "speed_km_per_s": 3.7, "lifetime_ps": 28, "percent_of_heat": 4.5}, {"branch": 1, "at": "q = (0, 0, 1/5)", "equivalent_wavevectors": 2, "frequency_cm-1": 21, "speed_km_per_s": 3.6, "lifetime_ps": 41, "percent_of_heat": 4.1}, {"branch": 2, "at": "q = (1/3, 0, 0)", "equivalent_wavevectors": 2, "frequency_cm-1": 22, "speed_km_per_s": 3.5, "lifetime_ps": 33, "percent_of_heat": 3.7}, {"branch": 2, "at": "q = (1/3, 1/7, 0)", "equivalent_wavevectors": 4, "frequency_cm-1": 37, "speed_km_per_s": 3.7, "lifetime_ps": 15, "percent_of_heat": 3.6}, {"branch": 3, "at": "q = (1/3, 0, 1/5)", "equivalent_wavevectors": 4, "frequency_cm-1": 53, "speed_km_per_s": 6.0, "lifetime_ps": 6.2, "percent_of_heat": 3.4}, {"branch": 3, "at": "q = (0, 1/7, 1/5)", "equivalent_wavevectors": 4, "frequency_cm-1": 60, "speed_km_per_s": 6.1, "lifetime_ps": 4.6, "percent_of_heat": 3.0}, {"branch": 1, "at": "q = (1/3, 0, 1/5)", "equivalent_wavevectors": 4, "frequency_cm-1": 31, "speed_km_per_s": 3.7, "lifetime_ps": 12, "percent_of_heat": 2.6}], "heat_capacity_weighted_anharmonic_linewidth_percent_of_frequency": 4.3, "cubic_forces_at_classical_thermal_displacements_percent_of_harmonic": 26, "four_phonon_percent_of_heat_carrying_phonons_scattering": 12, "tunnelling_percent_of_conductivity": 28}, "structure": {"cell": {"a": 17.89, "b": 6.213, "c": 11.785}, "sites": [["Ca", "8f", 0, 0.1696, 0.1515], ["Ca", "16g", 0.1785, 0.1831, 0.8678], ["Al", "8d", 0.4142, 0, 0], ["P", "8f", 0, 0.2159, 0.3953], ["P", "16g", 0.1596, 0.2135, 0.6213]], "relaxed_in": "r²SCAN", "starting_structure": "a guess, made by putting other elements into another crystal's structure, and relaxing or resizing it with learned potentials"}, "ground_state": {"method": "r²SCAN", "program": "dft", "energy_above_hull_meV_per_atom": 23, "magnetic_order": "none"}, "notes_on_the_results": {"notes": ["The conductivity would be 11% higher without four-phonon scattering, and unchanged in the relaxation-time approximation.", "Our own correction for the longest sound waves, which phono3py's mesh samples poorly, gives 13% of the conductivity.", "The grains' walls are taken to scatter every phonon. The conductivity in grains includes 0.46 W/(m K) of tunnelling, which was calculated again with the walls' scattering added to the modes' widths. The values by axis within one grain include tunnelling.", "Tunnelling isn't calculated again for the mean values without four-phonon scattering and with one isotope of each element, but is held at 0.46 W/(m K).", "By the fitted force constants, the lowest optical mode at Γ is 77 cm⁻¹, moving the atoms mostly along a, with 52% of its kinetic energy on Ca (31% on Ca2 and 21% on Ca1), 38% on P (27% on P2 and 11% on P1) and 10% on Al; and the lowest mode of the waves that double the cell, at q = (0, 0, 1/2), is 49 cm⁻¹, moving the atoms mostly along a, with 52% of its kinetic energy on Ca (34% on Ca2 and 18% on Ca1), 37% on P (25% on P2 and 12% on P1) and 11% on Al. A mode can be low because its atoms are heavy, so these shares needn't show which atom is held most loosely.", "At 600 K its phonons are strongly damped. Heat then also shifts their frequencies, which is left out, and can change the value by a third or more.", "A separate calculation of its harmonic spectrum, by frozen waves, found no imaginary mode at its own wavevectors.", "The remaining notes are on the crystal's structure and ground state.", "The crystal lies 23 meV per atom above another structure of this formula, one built by analogy with a form of Ca₃InP₃, in space group Pnma."]}, "run_times": {"this_property": ["Drawing of randomly displaced supercells: 2 s on 4 vCPUs (Intel Xeon).", "r²SCAN single point, 54 runs: from 8 s (84 atoms, 4 k-points) to 82 s (140 atoms, 2×2×2 k-mesh) on 16 vCPUs, summing to 21 min.", "r²SCAN DFPT permittivity and Born charges with their ground state (28 atoms, 45 k-points, further k-points of its own for the field's response): 1.8 min on 16 vCPUs (AMD EPYC).", "phono3py and FourPhonon, phonon Boltzmann transport with three-phonon scattering and randomly sampled four-phonon processes, after a fit of force constants to given forces (28 atoms, 210 three-phonon q-points): 5.2 min on 16 vCPUs (AMD EPYC).", "Together these used 7.5 vCPU-hours."]}}